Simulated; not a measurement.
{"molecule": "PO2(OH)", "what": "The cross section and rate for the ionisation of hydroxodioxophosphorus by electrons, with its polarisability, in the gas", "formula": "HO3P", "ligands": {"OH": "hydroxo"}, "about": "Each species is calculated as one molecule in vacuum, in its lowest form found. Molecules are chosen to fill series, and some have never been made.", "series": ["The ions of MO2(OH), in the gas", "The ions of PO2X, in the gas", "The ions of POₙ(OH), in the gas"], "method": {"structure": "The lowest form found of the neutral, a singlet, from starts that the learned potential OrbMol-v2 proposed. It was relaxed in ωB97X-D3(BJ), in PySCF.", "cross_section": "The binary-encounter-Bethe (BEB) model of Kim and Rudd (Phys. Rev. A 50, 3954), a formula with no fitted constant, on the binding and kinetic energies of Hartree–Fock orbitals from PySCF 2.15.1. Those are in def2-TZVP. The level with the largest share (100%) of the orbital that ωB97X-D3(BJ)'s ion lacks is moved to ωB97M-V's vertical ionisation energy, as is any that lies above that, and the others keep Hartree–Fock's energies, which are often too deep. The rates depend strongly on those levels, so they're rougher than the peak. It's the total over all the ions that a collision gives, but leaves out excitation followed by autoionisation. Orbitals of like energies are listed together. Atoms beyond Ne have that basis uncontracted, and SBKJC core potentials, after Huo and Kim (Chem. Phys. Lett. 319, 576). Ionisation from those cores is left out.", "on_G₀W₀'s_levels": "The same sum, on ωB97X-D3(BJ)'s orbitals in that basis, with their binding energies from PySCF's G₀W₀ (density-fitted, by analytic continuation), and with no level moved. Each estimates a band of the photoelectron spectrum, without spin–orbit coupling, though beyond about 20 eV a real band often breaks up into satellites. Levels that DFT puts deeper than 40 eV only keep DFT's energies, and are marked so. A level's make-up is Löwdin's, in the free atoms' orbitals.", "dipole_and_polarisability": "ωB97M-V without its VV10 term, in PySCF, with all electrons in x2c-TZVPPall and diffuse functions. The polarisability is the electronic part alone, from the dipole in small static fields."}, "checks_against_measurements": ["On 13 measured peak cross sections of main-group molecules (etchants, CO2 and halides of Si, Ga, Ge and Sn), BEB on Hartree–Fock's levels is off by a mean of 1.54 Å² (20.6%), and it misses the limits that were set beforehand (20% in values, 50% in their differences, and 85% of those with the right sign). Its mean signed error is -9.8%, and its largest is 3.71 Å². Its differences between related molecules are 38% off, and 10 of the 11 that are clearly not zero have the right sign. On those 13, BEB on G₀W₀'s levels is off by 22.7%, and misses the limits too. On 7 more (alcohols, oxides of nitrogen and C2H2), which are too few to judge, the two are off by 12.5% and 20.6%, or 16.1% and 19.5% with a rough value for SiMe4.", "The rates, and the cross sections away from the peak, aren't checked.", "On 240 measured photoelectron bands up to 20 eV, of 50 small closed-shell molecules with no metal (matched in order), G₀W₀ is off by a mean of 0.24 eV (1.6%) and at most 1.0 eV, which passes the limit of 3% that was set beforehand. On 58 measured first bands of closed shells, many with heavy atoms, G₀W₀ is off by a mean of 0.15 eV (1.3%) and at most 0.5 eV, which passes the limit of 3% that was set beforehand. Radicals' aren't checked.", "On 16 measured polarisabilities (of hydrides, halides, three metallocenes and OsO4), ωB97M-V is off by a mean of 0.31 Å³ (3.6%), which passes the limit of 6% that was set beforehand, as do its trends. It had no case like this one, so this counts as unchecked."], "vertical_ionisation_energy_eV": {"ωB97M-V": 12.5, "PBE0-D3(BJ)": 12.27, "r²SCAN-D4": 12.04, "B2GP-PLYP-D3(BJ)": 12.57, "CCSD(T)": 12.56}, "Hartree–Fock_orbitals_[binding_eV,kinetic_eV,electrons]": [[14.0, 63.1, 2, "moved to the ionisation energy"], [14.1, 57.1, 2], [15.3, 57.3, 4], [16.7, 62.7, 2], [18.1, 48.2, 2], [18.3, 56.5, 2], [19.8, 57.6, 2], [23.3, 49.3, 2], [36.6, 73.9, 2], [37.7, 69.8, 2], [40.3, 64.9, 2], [560.9, 794.5, 6]], "BEB_cross_section_Å²": {"15 eV": 0.165, "20 eV": 1.1, "30 eV": 3.15, "50 eV": 5.28, "70 eV": 6.1, "100 eV": 6.37, "200 eV": 5.57, "500 eV": 3.52, "1000 eV": 2.2}, "its_peak": {"eV": 99, "Å²": 6.37}, "BEB_rate_coefficient_for_Maxwellian_electrons_m³_per_s": {"kT = 2 eV": {"value": 2.9e-17, "with_the_methods'_highest_and_lowest_ionisation_energies": [2.9e-17, 3.4e-17]}, "kT = 3 eV": {"value": 4.1e-16, "with_the_methods'_highest_and_lowest_ionisation_energies": [4e-16, 4.4e-16]}, "kT = 5 eV": {"value": 4.1e-15, "with_the_methods'_highest_and_lowest_ionisation_energies": [4.1e-15, 4.3e-15]}, "kT = 10 eV": {"value": 3e-14, "with_the_methods'_highest_and_lowest_ionisation_energies": [3e-14, 3.1e-14]}}, "on_G₀W₀'s_levels": {"G₀W₀_levels_[binding_eV,kinetic_eV,electrons,make-up]": [[12.6, 64.9, 2, "96% O 2p"], [13.1, 59.6, 2, "96% O 2p"], [13.8, 60.4, 2, "92% O 2p"], [14.1, 58.6, 2, "91% O 2p"], [15.1, 64.5, 2, "85% O 2p"], [16.5, 57.5, 2, "77% O 2p"], [16.6, 44.6, 2, "69% O 2p, 29% P 3p"], [17.8, 59.3, 2, "70% O 2p"], [21.7, 50.6, 2, "65% O 2p"], [31.3, 75.1, 2, "71% O 2s, 24% P 3p"], [32.3, 70.0, 2, "71% O 2s"], [35.0, 63.9, 2, "65% O 2s"], [524.2, 793.8, 6, "100% O 1s", "DFT's"]], "BEB_cross_section_Å²": {"15 eV": 0.293, "20 eV": 1.58, "30 eV": 3.87, "50 eV": 6.2, "70 eV": 7.03, "100 eV": 7.25, "200 eV": 6.25, "500 eV": 3.91, "1000 eV": 2.43}, "its_peak": {"eV": 94, "Å²": 7.25}, "BEB_rate_coefficient_for_Maxwellian_electrons_m³_per_s": {"kT = 2 eV": 4.4e-17, "kT = 3 eV": 5.8e-16, "kT = 5 eV": 5.5e-15, "kT = 10 eV": 3.7e-14}, "agreement": "Its first level, at 12.64 eV, is 1% above ωB97M-V's vertical ionisation energy. Its peak is 14% above that on Hartree–Fock's levels, and its rate at kT = 3 eV is 43% above theirs."}, "in_ωB97M-V": {"dipole_moment_D": 3.25, "mean_polarisability_Å³": 4.62}, "atoms_in_ωB97X-D3(BJ)_Å": "P 0.000 0.000 0.000; O -0.693 1.260 -0.164; O 1.189 -0.580 -0.603; O -0.692 -0.935 1.063; H -0.215 -1.771 1.162", "run_times": ["ωB97X-D3(BJ) relaxations of a neutral species, with its vibrations, and its single points in four functionals and with spin–orbit coupling, and its ions at that structure, its Hartree–Fock orbitals and its dipole in small fields, in PySCF (5 atoms): 203 s on 4 vCPUs (AMD EPYC).", "ωB97X-D3(BJ) single points of a neutral and its cation, with the neutral's Hartree–Fock orbitals and G0W0 levels, in PySCF (5 atoms): 40 s on 4 vCPUs (Intel Xeon)."]}